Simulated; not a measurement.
{"formula": "AgPbSeF", "space_group": "P4/nmm", "property": "effective masses", "method": {"name": "r²SCAN without spin–orbit coupling or phonons, as the bare bands' conductivity masses, averaged over each edge's carriers at 300 K", "program": "The DFT code and BoltzTraP2 26.3.1", "known_error": "Without spin–orbit coupling, masses in compounds of Tl, Pb, Bi, Po or At can be far off, and in our tests on two lead chalcogenides were about four times the measured ones or more."}, "notes": ["A carrier's mass is the harmonic mean over directions.", "The distance to the next band is the least at one k-point, among the states within 0.1 eV of the edge.", "Spin–orbit coupling on its heavy atoms can change the masses markedly.", "Coordinates of k are in the reciprocal axes of the conventional cell.", "The remaining notes are on the crystal's structure and ground state.", "r²SCAN puts Cu's and Ag's filled d levels too high, so such a compound's gap is typically 0.6 to 1.1 eV too narrow, and can close.", "With spin–orbit coupling a gap in r²SCAN is usually too narrow, so it needn't be nearer the real one than the gap without."], "structure": {"origin_choice": 2, "cell": {"a": 4.127, "c": 9.53}, "sites": [["Ag", "2a", 0.75, 0.25, 0], ["Pb", "2c", 0.25, 0.25, 0.3436], ["Se", "2c", 0.25, 0.25, 0.8038], ["F", "2b", 0.75, 0.25, 0.5]], "relaxed_in": "r²SCAN", "starting_structure": "a calculated one, made by putting other elements into a structure from the Materials Project or the Crystallography Open Database and relaxing it with the learned potential PET-OMat"}, "values": {"electron_mass_mₑ": 0.74, "electron_masses_by_direction_mₑ": {"in the ab plane": 0.58, "along c": 1.8}, "electron_density_of_states_mass_mₑ": 0.84, "effective_density_of_conduction_states_at_300_K_per_cm3": 1.9e+19, "conduction_bottom_at": "Γ", "distance_to_the_next_conduction_band_eV": 0.44, "hole_mass_mₑ": 0.74, "hole_masses_by_direction_mₑ": {"in the ab plane": 0.51, "along c": 9.9}, "hole_density_of_states_mass_mₑ": 3.5, "effective_density_of_valence_states_at_300_K_per_cm3": 1.6e+20, "valence_top_at": "near k = (0.18, 0.18, 0.02)", "distance_to_the_next_valence_band_eV": 0.52}, "ground_state": {"method": "r²SCAN", "program": "dft", "energy_above_hull_meV_per_atom": 4, "magnetic_order": "none"}, "run_times": {"this_property": ["r²SCAN single point with band energies, 2 runs (8 atoms, 64 k-points): 7 s (bands at 1 k-point) and 11 s (bands at 40 k-points) on 4 vCPUs (Intel Xeon).", "r²SCAN single point with band energies, 5 runs (8 atoms, 64 k-points): from 5 s (bands at 261 k-points) to 10 s (bands at 320 k-points) on 16 vCPUs (AMD EPYC), summing to 35 s.", "BoltzTraP2, band interpolation and Boltzmann transport (8 atoms, 4 bands, 710 irreducible k-points): 17 s on 4 vCPUs (AMD EPYC).", "Together these used 12 vCPU-minutes."]}}